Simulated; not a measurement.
{"formula": "CaI2·2H2O", "space_group": "C2/m", "property": "effective masses", "method": {"name": "r²SCAN+rVV10 without spin–orbit coupling or phonons, as the bare bands' conductivity masses, averaged over each edge's carriers at 300 K", "program": "The DFT code and BoltzTraP2 26.3.1", "known_error": "In our tests against HSE06 with spin–orbit coupling, r²SCAN's mean masses were 8% off for the electrons of 12 semiconductors and 13% off for the holes of nine, which were mostly too light."}, "notes": ["A carrier's mass is the harmonic mean over directions.", "The distance to the next band is the least at one k-point, among the states within 0.1 eV of the edge.", "Spin–orbit coupling on its heavy atoms can change the masses markedly.", "Coordinates of k are in the reciprocal axes of the conventional cell.", "The remaining notes are on the crystal's structure and ground state.", "The gap in r²SCAN+rVV10 is typically 20 to 30% too narrow, by our tests.", "With spin–orbit coupling a gap in r²SCAN+rVV10 is usually too narrow, so it needn't be nearer the real one than the gap without."], "caution": "Some of these results are doubtful; see the notes after them.", "values": {"electron_mass_mₑ": 0.46, "electron_masses_by_direction_mₑ": {"at 13° from the normal to the bc plane": 0.36, "along b": 0.5, "at 13° from c": 0.57}, "electron_density_of_states_mass_mₑ": 0.44, "effective_density_of_conduction_states_at_300_K_per_cm3": 7.2e+18, "conduction_bottom_at": "Γ", "distance_to_the_next_conduction_band_eV": 0.03, "hole_mass_mₑ": 1.1, "hole_masses_by_direction_mₑ": {"at 17° from a": 0.5, "at 17° from the normal to the ab plane": 1.4, "along b": 17}, "hole_density_of_states_mass_mₑ": 2.4, "effective_density_of_valence_states_at_300_K_per_cm3": 9.3e+19, "valence_top_at": "zone-boundary point k = (0, 1, 0)", "distance_to_the_next_valence_band_eV": 0.2}, "structure": {"cell": {"a": 8.577, "b": 9.366, "c": 4.432, "beta": 97.47}, "sites": [["Ca", "2a", 0, 0, 0], ["O", "4g", 0, 0.2458, 0], ["H", "8j", 0.0679, 0.3085, 0.1341], ["I", "4i", 0.2598, 0, 0.5565]], "relaxed_in": "r²SCAN+rVV10", "starting_structure": "a calculated one, made by putting other elements into a structure from the Materials Project or the Crystallography Open Database and relaxing it with the learned potential PET-OMat"}, "ground_state": {"method": "r²SCAN+rVV10", "program": "dft", "energy_above_hull_meV_per_atom": 3, "magnetic_order": "none"}, "notes_on_the_results": {"notes": ["With spin–orbit coupling the valence top is at Γ, so the holes' masses may differ from these."]}, "run_times": {"this_property": ["r²SCAN+rVV10 single point with band energies, 5 runs (9 atoms, 54 k-points): from 6 s (bands at 95 k-points) to 7 s (bands at 320 k-points) on 16 vCPUs, summing to 33 s.", "BoltzTraP2, band interpolation and Boltzmann transport (9 atoms, 5 bands, 612 irreducible k-points): 7 s on 4 vCPUs (Intel Xeon).", "Together these used 9.3 vCPU-minutes."]}}